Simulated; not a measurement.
{"formula": "C10H8Br2HgN2S2", "space_group": "C2/c", "property": "relaxed structure and formation energy", "method": {"name": "r²SCAN+rVV10", "program": "dft", "known_error": "On molecular and organic crystals with hydrogen in our tests, none with a Hubbard U, it put 14 formation energies 0.1 eV per atom below their measured enthalpies, and made volumes 5% too small, on average. Its competing phases and elements may have used one too. Put on one zero, their energies agreed within 0.13 meV per atom in nine of ten, but about one magnetic run in fifty ended in another state."}, "notes": ["A learned potential took the relaxation's first steps, and DFT finished it. No distortion of lower symmetry was looked for, except any that an order of spins or orbitals brings, so the crystal may be unstable against one.", "The values with spin–orbit coupling rest on a further run, with no atom moved. All the others leave it out.", "The hull is built from a list of measured and predicted phases of these elements, in the same method. Most of those were relaxed by a learned potential and then loosely by DFT, which in a few left the potential's cell as it was.", "The formation energy leaves out zero-point energy, which matters with so much hydrogen.", "An organic compound can lie far above the hull and still keep, since its bonds change only over high barriers.", "The groups are judged by their atoms' distances, and leave out bonds to metals.", "A label such as H1 counts that element's sites, in the structure's order.", "Our list of phases has no other structure of this formula, so none was compared.", "The gap in r²SCAN+rVV10 is typically 20 to 30% too narrow, by our tests."], "structure": {"cell": {"a": 13.357, "b": 9.677, "c": 11.024, "beta": 92.36}, "sites": [["N", "8f", 0.0264, 0.1726, 0.415], ["H", "8f", 0.1029, 0.3062, 0.8582], ["H", "8f", 0.113, 0.1296, 0.0207], ["H", "8f", 0.1672, 0.2297, 0.3626], ["H", "8f", 0.1897, 0.414, 0.5177], ["Hg", "4e", 0, 0.0069, 0.25], ["C", "8f", 0.0445, 0.3749, 0.5929], ["C", "8f", 0.0413, 0.2936, 0.9181], ["C", "8f", 0.047, 0.1944, 0.0086], ["C", "8f", 0.1091, 0.2505, 0.4262], ["C", "8f", 0.1215, 0.353, 0.513], ["S", "8f", 0.0637, 0.5058, 0.7031], ["Br", "8f", 0.1822, 0.0476, 0.7242]], "relaxed_in": "r²SCAN+rVV10", "before_relaxation": {"source": "a measured one from the Crystallography Open Database", "space_group": "C2/c", "cell": {"a": 13.383, "b": 10.072, "c": 11.188, "beta": 90.4}, "sites": [["N", "8f", 0.022, 0.1795, 0.4087], ["H", "8f", 0.098, 0.3058, 0.8673], ["H", "8f", 0.108, 0.1498, 0.0177], ["H", "8f", 0.1583, 0.2384, 0.3678], ["H", "8f", 0.1768, 0.399, 0.5128], ["Hg", "4e", 0, 0.0188, 0.25], ["C", "8f", 0.0416, 0.3685, 0.5884], ["C", "8f", 0.0455, 0.294, 0.9202], ["C", "8f", 0.0503, 0.2009, 0.0115], ["C", "8f", 0.1062, 0.2531, 0.4208], ["C", "8f", 0.1185, 0.3489, 0.5081], ["S", "8f", 0.0632, 0.4935, 0.6999], ["Br", "8f", 0.1778, 0.0454, 0.7188]]}}, "values": {"formation_energy_eV_per_atom": -0.034, "energy_above_hull_meV_per_atom": 273, "cohesive_energy_eV_per_atom": 4.64, "band_gap_eV": 3.42, "gap_is_direct": false, "least_direct_gap_eV": 3.45, "density_g_per_cm3": 2.71, "volume_Å3_per_atom": 14.24, "magnetic_order": "none", "formation_energy_with_spin_orbit_eV_per_atom": -0.034, "band_gap_with_spin_orbit_eV": 3.41, "least_direct_gap_with_spin_orbit_eV": 3.45, "covalent_groups_of_non_metals_per_formula_unit": {"C10H8N2S2": 1}, "dimensions_of_bonding": 1, "is_polar": false, "nearest_neighbours_Å": {"H–C": 1.08, "N–C": 1.33, "C–C": 1.38, "C–S": 1.77, "N–Hg": 2.44, "Hg–Br": 2.52}, "neighbours": {"N": "2 C at 1.33 and 1.34 Å (118° apart) and 1 Hg at 2.44 Å", "H1, H2, H3 and H4": "1 C at 1.08 to 1.09 Å", "Hg": "2 N at 2.44 Å and 2 Br at 2.52 Å [HgN₂Br₂, with angles of 96, 98, 99 and 156°]", "C1": "2 C at 1.39 and 1.40 Å (119° apart) and 1 S at 1.77 Å", "C2 and C5": "1 H at 1.08 Å and 2 C at 1.38 to 1.40 Å (C–C–C 118°)", "C3 and C4": "1 H at 1.09 Å, 1 N at 1.33 to 1.34 Å and 1 C at 1.38 Å (N–C–C 123°)", "S": "1 C at 1.77 Å and 1 S at 2.03 Å (C–S–S 104°)", "Br": "1 Hg at 2.52 Å"}, "lowest_mixture_of_other_formulas": [{"formula": "NH4Br", "space_group": "P-43m", "share_of_atoms": 0.48, "formation_energy_eV_per_atom": -0.6, "structure_is_from": "the Materials Project"}, {"formula": "C", "share_of_atoms": 0.4}, {"formula": "HgS", "space_group": "P3_221", "share_of_atoms": 0.08, "formation_energy_eV_per_atom": -0.242, "structure_is_from": "the Materials Project"}, {"formula": "S", "share_of_atoms": 0.04}], "energy_above_that_mixture_meV_per_atom": 273}, "measured": ["Measured at 293 K: a = 13.383 Å, b = 10.072 Å, c = 11.188 Å and β = 90.40° (CrystEngComm, 2017; COD 7227749). The relaxed volume is 5.6% smaller. In the measured cell, the relaxed fractional coordinates put every atom but H within 0.13 Å of its measured place, and every H within 0.24 Å. A measured place of H is often rough, above all where it was found with X-rays, which hardly see H and put it too near the atom that it is bonded to."], "notes_on_the_results": {"notes": ["Its volume ends 6% smaller than in the measured structure from which it began. The calculation leaves out thermal and zero-point expansion.", "The strongest bonds, judged by their lengths, form chains, and the shortest contact between those is H–H at 2.67 Å. Between atoms other than H it is C–C at 3.36 Å.", "The formation energy is relative to N₂ molecules, H₂ molecules, solid Hg, graphite, orthorhombic S₈ and solid Br₂.", "No moments survive from a start with parallel spins.", "The band gap is indirect, from a point near k = (0.33, 0, 0.47) to Γ. The least direct gap lies at a point near k = (0, 0.13, 0). Here k is in the reciprocal axes of the conventional cell."]}, "run_times": {"relaxation_and_ground_state": ["The learned potential PET-MAD, first guess at the structure, which DFT may not use (50 atoms): 14 s on 4 vCPUs (Intel Xeon).", "r²SCAN+rVV10 single point (50 atoms, 16 k-points, spin-polarised): 14 s on 16 vCPUs (AMD EPYC).", "r²SCAN+rVV10 single point (50 atoms, 8 k-points): 18 s on 4 vCPUs (AMD EPYC).", "r²SCAN+rVV10 relaxation, 2 runs (50 atoms): 21 s (60 k-points, 2 steps) and 39 s (16 k-points, 14 steps) on 16 vCPUs (AMD EPYC).", "r²SCAN+rVV10 single point with band energies, 3 runs (50 atoms, 16 k-points): from 13 s (bands at 17 k-points) to 29 s (bands at 59 k-points) on 16 vCPUs (AMD EPYC), summing to 59 s.", "r²SCAN+rVV10+SOC single point with band energies (50 atoms, 8 k-points, bands at 13 k-points): 27 s on 16 vCPUs (AMD EPYC).", "Together these used 45 vCPU-minutes."]}}